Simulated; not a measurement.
{"formula": "Sc5Ge3", "space_group": "P6_3/mcm", "property": "relaxed structure and ground state", "method": {"name": "PBE0", "program": "dft", "in_general": "The crystal is relaxed with density functional theory in a plane-wave PAW code, using PBE0, a hybrid functional with a quarter of exact exchange, with spin. DFT starts from a learned potential's guess (PET-MAD or PET-OMat) where that lies near the starting structure, and from the starting structure too where the guess goes far. A few collinear magnetic orders are tried wherever a moment survives, and the relaxation keeps the starting symmetry unless such an order lowers it. All this is at 0 K, for perfectly ordered crystals, without zero-point energy, spin–orbit coupling, a Hubbard U or long-range dispersion forces. Here r²SCAN relaxes each crystal first and searches its magnetic orders. PBE0 then relaxes it again on a coarser k-mesh, and its energy is corrected to the usual mesh by the change that r²SCAN shows between the two. In HSE06, where we tested it, that leaves an error of about 2 meV per atom in an insulator, and up to 20 in a metal. Where both functionals give a crystal no moments and a gap of over 0.15 eV, and r²SCAN shows that the coarser mesh displaces its structure, that is corrected in the same way."}, "notes": ["PBE0 began from r²SCAN's result, and ran on a coarser k-mesh. Its energy is corrected to the usual mesh by the change that r²SCAN shows between the two, which in a metal leaves it uncertain by 5 to 20 meV per atom."], "values": {"volume_Å3_per_atom": 20.02, "density_g_per_cm3": 4.59, "formation_energy_eV_per_atom": -0.915, "band_gap_eV": 0.0, "magnetic_order": "none"}, "structure": {"cell": {"a": 7.928, "c": 5.885}, "sites": [["Sc", "4d", "1/3", "2/3", 0], ["Sc", "6g", 0.2402, 0, 0.25], ["Ge", "6g", 0.6067, 0, 0.25]], "relaxed_in": "PBE0", "starting_structure": "a calculated one from the Materials Project", "before_relaxation": {"space_group": "P6_3/mcm", "cell": {"a": 7.943, "c": 5.912}, "sites": [["Sc", "4d", "1/3", "2/3", 0], ["Sc", "6g", 0.2408, 0, 0.25], ["Ge", "6g", 0.6067, 0, 0.25]]}}, "notes_on_the_results": {"notes": ["Relaxed Sc₅Ge₃: space group P6_3/mcm, 16 atoms in the primitive cell, 20.02 Å³ per atom, 4.59 g/cm³", "Neighbours: Sc1 has 6 Ge at 2.85 Å and 8 Sc (2 at 2.94 and 6 at 3.41 Å). Sc2 has 5 Ge (2 at 2.72, 1 at 2.91 and 2 at 3.18 Å) and 10 Sc (2 at 3.30, 4 at 3.41 and 4 at 3.50 Å). Ge has 9 Sc at 2.72 to 3.18 Å. The shortest Ge–Ge distance is 3.39 Å.", "Formation energy: −0.915 eV per atom, from hcp Sc (space group P6_3/mmc, ferromagnetic in the lowest state that our search found in PBE0, unlike the real metal) and Ge (space group Fd-3m).", "Magnetism: no moments. No lower state with moments came from a search in r²SCAN.", "r²SCAN had relaxed the crystal to 20.12 Å³ per atom.", "Band gap (PBE0): none, so it is a metal."]}, "run_times": {"this_calculation": ["r²SCAN single point, 9 runs (16 atoms): from 15 s (80 k-points) to 61 s (150 k-points, spin-polarised, light settings) on 4 vCPUs, summing to 5.6 min.", "r²SCAN single point, 5 runs: from 6 s (16 atoms, 150 k-points, light settings) to 38 s (32 atoms, 108 k-points, spin-polarised, light settings) on 16 vCPUs, summing to 93 s.", "r²SCAN single point (16 atoms, 150 k-points, spin-polarised, light settings): 3 s on one H100 GPU.", "r²SCAN relaxation (16 atoms, 175 k-points, 5 steps): 30 s on 4 vCPUs (Intel Xeon Platinum 8259CL).", "PBE0 relaxation (16 atoms, 80 k-points, 4 steps): 7.3 min on 16 vCPUs (Intel Xeon).", "Together these used 2.8 vCPU-hours and 3 s of an H100."]}}